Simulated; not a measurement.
{"formula": "Zr8N5", "space_group": "P-4m2", "property": "surface energy and work function", "of": {"face": "(1 0 1)", "terminations": ["half a plane of Zr, with Zr2N2 at 1.02 Å beneath it as cut", "half a plane of Zr, with Zr2N at 1.09 Å beneath it as cut"]}, "method": {"name": "r²SCAN on a slab", "program": "dft", "known_error": "In our r²SCAN tests, work functions were 0.2 eV too low on average and up to 0.7 (37 faces of 16 crystals), and five elements' mean surface energies within 21% of measurement; compounds' are untested."}, "notes": ["The surface stress is rough: in our test on one face of a metal, it went from 0.8 to 1.9 N/m with the mesh and the thickness.", "The cut leaves half of one plane on each side, and a face that ends in a whole plane can have very different values.", "The cut breaks 42.1 Zr–Zr (3.13 to 3.42 Å) and 12.6 Zr–N (2.28 to 2.29 Å) bonds per nm², for the two new faces together.", "The slab's two sides differ, so its energy and stress are their means, and any pair of numbers is in the order of the terminations.", "The slab is bare and stoichiometric. A learned potential (PET-OMat) chose its cut and starting positions, from which r²SCAN relaxed it, with its middle held. A reconstruction may have been missed, and no other thickness was tried."], "structure": {"cell": {"a": 4.564, "c": 9.342}, "sites": [["Zr", "2e", 0, 0, 0.2421], ["Zr", "2f", 0.5, 0.5, 0.2561], ["Zr", "2g", 0, 0.5, 0.0135], ["Zr", "2g", 0, 0.5, 0.4858], ["N", "1a", 0, 0, 0], ["N", "1b", 0.5, 0.5, 0], ["N", "1c", 0.5, 0.5, 0.5], ["N", "2g", 0, 0.5, 0.2469]], "relaxed_in": "r²SCAN", "starting_structure": "a calculated one, made by putting other elements into a structure from the Materials Project or the Crystallography Open Database and relaxing it with the learned potential PET-OMat", "slab": {"atoms": 39, "thickness_A": 12.3, "surface_cell": {"a": 4.56, "b": 10.4, "gamma": 90.0}}}, "values": {"mean_surface_energy_J_per_m2": 2.15, "work_function_eV": [2.9, 2.86], "mean_tensile_surface_stress_averaged_over_directions_N_per_m": 2.0, "outer_atoms_move_out_from_slab_middle_A": [{"Zr": -0.08}, {"Zr": -0.16}]}, "ground_state": {"method": "r²SCAN", "program": "dft", "energy_above_hull_meV_per_atom": 31, "magnetic_order": "none"}, "notes_on_the_results": {"notes": ["Another cut of this face gives 2.21 J/m², as the mean of its two sides."]}, "run_times": {"this_property": ["The learned potential PET-OMat, first guess at the structure, which DFT may not use (13 atoms): 10 s on 4 vCPUs (AMD EPYC).", "The learned potential PET-OMat, screening and relaxations of candidate slabs, 3 runs (at most 112 atoms): from 59 s (1 face) to 3.6 min (12 faces) on 16 vCPUs, summing to 5.9 min.", "r²SCAN relaxation in a fixed cell, 2 runs (cell with vacuum): 5 s (26 atoms, 64 k-points, 6 steps) and 5 s (39 atoms, 32 k-points, 5 steps) on one H100 GPU.", "r²SCAN relaxation in a fixed cell (26 atoms, 64 k-points, cell with vacuum, 5 steps): 88 s on 4 vCPUs (AMD EPYC 9R45).", "r²SCAN relaxation in a fixed cell, 2 runs (39 atoms, 32 k-points, cell with vacuum): 54 s (6 steps) and 96 s (7 steps) on 16 vCPUs (AMD EPYC).", "r²SCAN single point (39 atoms, 72 k-points, cell with vacuum): 5 s on one H100 GPU.", "r²SCAN single point, 6 runs: from 9 s (13 atoms, 1,008 k-points) to 82 s (39 atoms, 72 k-points, cell with vacuum) on 16 vCPUs, summing to 4.9 min.", "r²SCAN single point (26 atoms, 144 k-points, cell with vacuum): 3.6 min on 4 vCPUs (Intel Xeon Platinum 8488C).", "Together these used 3.9 vCPU-hours and 14 s of an H100.", "These runs were for 5 cuts of its faces together."]}}